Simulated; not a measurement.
{"formula": "SrLa3MgAlO8", "space_group": "Amm2", "property": "elastic stiffness", "method": {"name": "r²SCAN, from the stresses under strains of about 1% with the atoms relaxed, at 0 K", "program": "dft", "known_error": "In our tests of r²SCAN on semiconductors and insulators without moments, the bulk modulus was typically 6% from the measured one (167 crystals), and the shear modulus 4%, mostly too high (57)."}, "notes": ["The constants are the independent ones, in Voigt's notation, with x along a and y in the plane of a and b.", "The first three moduli are a polycrystal's, as Hill's means of Reuss's and Voigt's bounds, and they give the sound speeds and the Debye temperature. The hydrostatic bulk modulus is a single crystal's, in the limit of zero pressure. The minimum conductivity is Cahill's estimate of what vibrations alone would carry in the same solid fully disordered, at high temperature, and isn't the crystal's.", "An elastically stable crystal can still have unstable vibrations.", "The remaining notes are on the crystal's structure and ground state.", "The gap in r²SCAN is typically 20 to 30% too narrow, by our tests."], "structure": {"cell": {"a": 5.396, "b": 5.415, "c": 12.601}, "sites": [["Sr", "2a", 0, 0, 0], ["La", "2a", 0, 0, 0.2799], ["La", "2b", 0.5, 0, 0.5041], ["La", "2b", 0.5, 0, 0.7825], ["Mg", "2b", 0.5, 0, 0.1374], ["Al", "2a", 0, 0, 0.6434], ["O", "2a", 0, 0, 0.4734], ["O", "2a", 0, 0, 0.8037], ["O", "2b", 0.5, 0, 0.3171], ["O", "2b", 0.5, 0, 0.968], ["O", "8f", 0.2435, 0.2397, 0.6443]], "relaxed_in": "r²SCAN", "starting_structure": "a calculated one from the Materials Project"}, "values": {"bulk_modulus_GPa": 154, "shear_modulus_GPa": 89.5, "young_modulus_GPa": 225, "poisson_ratio": 0.26, "elastically_stable": true, "elastic_constants_GPa": {"C11": 274, "C12": 79.5, "C13": 110, "C22": 265, "C23": 101, "C33": 262, "C44": 91.2, "C55": 92.2, "C66": 95.6}, "density_g_per_cm3": 6.17, "hydrostatic_bulk_modulus_GPa": 153, "bulk_modulus_bounds_GPa": [153, 154], "shear_modulus_bounds_GPa": [89.1, 89.9], "universal_anisotropy_index": 0.04, "bulk_over_shear_modulus": 1.71, "young_moduli_along_x_y_z_GPa": [222, 220, 199], "linear_compressibilities_along_x_y_z_per_TPa": [2.16, 2.37, 2.0], "longitudinal_sound_speed_km_per_s": 6.65, "transverse_sound_speed_km_per_s": 3.81, "mean_sound_speed_km_per_s": 4.23, "debye_temperature_K": 534, "minimum_lattice_thermal_conductivity_W_per_m_K": 1.4}, "ground_state": {"method": "r²SCAN", "program": "dft", "energy_above_hull_meV_per_atom": 5, "magnetic_order": "none"}, "run_times": {"this_property": ["r²SCAN relaxation in a fixed cell for the elastic constants, 7 runs (14 atoms, 120 k-points): from 44 s to 2.2 min (both of those: 5 steps) on 4 vCPUs, summing to 9.2 min."]}}